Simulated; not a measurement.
{"material": "amorphous Zr₀.₆Dy₀.₄O₁.₅₄N₀.₁₇ on Ge", "family": "amorphous insulators on silicon, germanium and other cubic channels", "design": {"channel": "Ge", "host": "Zr", "guest": "Dy", "share": 0.4, "nitrogen": 0.1}, "what": "band alignment of amorphous Zr₀.₆Dy₀.₄O₁.₅₄N₀.₁₇ and Ge(001), as the mean of 10 stacks", "method": "A stack is periodic, with two abrupt interfaces on Ge(001), and has no native oxide, interlayer, hydrogen or fixed charge. The insulator has just enough extra anions to take the electrons of the faces' cut bonds. The insulator was melted and quenched between the faces by the learned potential PET-MAD, with every mass set to 25 u, under restraints that keep the channel whole, its back bonds free of anions, the anions apart and the film unpolarised. Then r²SCAN relaxed it for up to about eight steps at one k-point, with the channel's inner planes held, and lined up the two sides by the potentials at their atoms. The insulator's edges are medians over 6 cells of the glass alone, which PET-MAD quenched and r²SCAN relaxed. They are from PBE0 with 1/ε∞ of exact exchange, in one snapshot of PET-MAD's zero-point and 300 K vibrations. The channel's edges are HSE06's at r²SCAN's lattice, with the valence edge raised as spin–orbit coupling raises r²SCAN's. The code is our DFT code, but for the channel's lattice and spin–orbit shift and the glass's ε∞, which are VASP's. The optical permittivity is from r²SCAN in VASP.", "check_against_measurements": {"summary": "This method failed its check, against internal photoemission from one group on 12 channels and photoemission from seven groups on silicon. Between channels, a change in the insulator's conduction edge over the channel's valence edge was 0.68 eV off (root mean square), where 0.5 was allowed and predicting no change gives 0.70. A change of insulator was 0.69 eV off for electrons, against 0.64, and 0.87 for holes, against 0.92. Without silica, both were about twice as far off as predicting no change. Against internal photoemission, the conduction edges of insulators other than silica lay 0.5 eV too low on silicon, on average, and 0.5 eV too high on germanium. Barriers for holes were 0.7 eV too high on average, and Al₂O₃'s and HfO₂'s on silicon 0.9 to 2.3 eV too high. Nine of the alloy channels weren't compared, SiGe among them. The channel's gap, which the barrier for electrons subtracts, is unchecked, as are the density, the permittivity and the bonds.", "properties": {}}, "known_limit": "Where our DFT code holds a lanthanide's 4f shell in the core, it uses pslibrary's PAW files with an added f projector. That projector was set by agreement with VASP, so a repeat in VASP isn't wholly independent.", "caveats": ["The potential feels no long-range field, and it sets where the ions near the interface end up, and so the interface's dipole. Melting eight pairs again in r²SCAN moved their mean barriers by up to 0.7 eV, and the standard errors leave that out.", "A stack has a gap if r²SCAN gives it over 0.3 eV at its one k-point. The others are averaged in, and the mean is unsound if they are the majority.", "The learned potential treated Dy as Y. DFT has Dy with its 4f shell in the core, so the edges leave out any 4f levels.", "By our own rule, a cell is partly crystallised if its cations' strongest Bragg peak is over half a perfect crystal's. Glassy ones have 0.15 to 0.4 of it, and some lie between.", "The hybrid's gaps of these glasses can miss those of real films by about 2 eV either way. Silica's is 9.9 eV against a measured 8.9 (Afanas'ev and Stesmans, 2000)."], "percent_of_stacks_with_a_gap": 60.0, "channel_gap_ev": 0.618, "values": {"electron_barrier_ev": 2.096, "hole_barrier_ev": 1.983, "insulator_gap_ev": 4.697, "density_g_cm3": 6.496, "optical_permittivity": 4.514}, "standard_errors_of_sampling": {"electron_barrier_ev": 0.123, "hole_barrier_ev": 0.144, "insulator_gap_ev": 0.124, "density_g_cm3": 0.109, "optical_permittivity": 0.097}, "standard_deviation_between_stacks_ev": 0.329, "with_the_glass_edges_from": {"r2scan": {"electron_barrier_ev": 1.564, "hole_barrier_ev": 1.392}, "hse06": {"electron_barrier_ev": 1.899, "hole_barrier_ev": 1.92}, "dielectric_dependent_pbe0_at_rest": {"electron_barrier_ev": 2.187, "hole_barrier_ev": 2.172}}, "partly_crystallised_but_counted_with_the_rest": {"stacks": "1 of 10", "cells_of_the_glass": "2 of 6"}, "definitions": "The barrier for holes is the channel's valence edge less the insulator's, and that for electrons is the insulator's conduction edge less the channel's. By our own rule, the glass's valence edge passes over one filled level for every 20 anions, which in oxides usually puts it 0.2 to 0.7 eV under the highest, and with nitrogen can put it further. Its conduction edge passes over up to as many empty levels that are spread over fewer than ten atoms.", "run_times": ["r²SCAN and HSE06 on the channel's crystal in our DFT code (8 atoms): 44 s on 16 vCPUs (Intel Xeon).", "melt, quench and vibrations of the glass with PET-MAD, 6 runs (95 atoms): 856 to 985 s each on 4 vCPUs (Intel Xeon).", "r²SCAN relaxation of the glass in our DFT code, 6 runs (95 atoms): 174 to 399 s each on 16 vCPUs (AMD EPYC, Intel Xeon).", "levels of the glass in our DFT code, once with HSE06 and twice with dielectric-dependent PBE0, 6 runs (95 atoms): 285 to 389 s each on 16 vCPUs (AMD EPYC, Intel Xeon).", "melt and quench of the insulator on the channel with PET-MAD, 10 runs (225 atoms): 520 to 1,247 s each on 16 vCPUs (AMD EPYC, Intel Xeon).", "r²SCAN relaxation of the stack in our DFT code, 10 runs (225 atoms): 283 to 446 s each on 16 vCPUs (AMD EPYC)."]}